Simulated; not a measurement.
{"formula": "BaNiO2", "space_group": "Cmcm", "property": "point defect", "of": {"defect": "interstitial O"}, "method": {"name": "HSE06 supercell at one k-point, with the atoms held where r²SCAN left them after a search in PBEsol, and corrected for its size", "program": "VASP 6.6.1, with our DFT code for the band gap and the permittivities, and pydefect 0.10.1 for the correction", "known_error": "This sort of defect wasn't checked systematically, but donors' levels deeper than 0.1 eV were 0.3 eV from measured ones on average, and anion vacancies' 0.5 eV."}, "notes": ["Charges from 0 to −2 were calculated, in a supercell of 48 atoms whose images lie 9.5 Å apart. There, at one mean-value k-point, away from Γ, VASP relaxed eleven defect structures with PBEsol, and then, with r²SCAN, the best at each charge that the defect held. A relaxation stops, often at its first step in the second functional, once it is predicted to gain under 4 meV more in the first or 8 meV in the second, and that gain is counted. One that runs out of steps may have up to 50 meV left. The size correction (after Kumagai and Oba) uses a static permittivity of 11 to 74 by axis.", "In such a compound of Ni, HSE06's gap may be too wide as well as too narrow, and the levels' depths err with it."], "caution": "Some of these results are doubtful; see the notes after them.", "values": {"host_band_gap_eV": 2.68, "stable_charges": null, "transition_levels": [{"charges": "0/-1", "above_valence_band_eV": null, "below_conduction_band_eV": null}, {"charges": "-1/-2", "above_valence_band_eV": 1.31, "below_conduction_band_eV": 1.37}]}, "structure": {"cell": {"a": 5.707, "b": 9.254, "c": 4.75}, "sites": [["Ba", "4c", 0, 0.3449, 0.25], ["Ni", "4a", 0, 0, 0], ["O", "8g", 0.2192, 0.0795, 0.25]], "relaxed_in": "r²SCAN", "starting_structure": "a calculated one from the Materials Project"}, "ground_state": {"method": "r²SCAN", "program": "our DFT code", "energy_above_hull_meV_per_atom": 0, "magnetic_order": "none"}, "notes_on_the_results": {"notes": ["VASP then ran HSE06 on three of the defect's structures and on the perfect cell, with the atoms held. Those are the states that were stable in r²SCAN or might become so, and the hybrid hasn't tested any other charge. The valence-band top is the perfect cell's highest level, moved by r²SCAN's step from its k-point to the true top, and the gap of 2.7 eV is HSE06's by our DFT code.", "The study in r²SCAN has these doubts. A separate search, for the crystal's doping limits, found this defect lower, with a formation energy at the valence-band top of 4.82 eV at a charge of −3. So which charges are stable isn't settled, nor is any level or energy that this undercuts. The hybrid ran only on its structures, so a level beside a charge of −3 isn't settled here either.", "As the Fermi level rises through the gap, the defect's charge seems to go from 0 to −1, then −2. (0/−1) isn't settled: at a charge of 0, a further hole may well be held like the one before it, but this method can't show by how much. (−1/−2) lies 1.31 eV above the valence-band top and 1.37 eV below the conduction-band bottom. It isn't known whether the defect can turn positive.", "Counting from the valence-band top, the study from r²SCAN's energies, in the same gap, has (0/−1) not settled; (−1/−2) at 1.63 eV.", "At a charge of −2, with two unpaired electrons and 81% of the atoms' spin on one Ni, it has 2 Ni at 1.95 to 2.33 Å and 4 Ba at 2.62 to 2.70 Å. At a charge of −1, with three unpaired electrons and 79% of the atoms' spin on two Ni, it has 2 Ni at 1.95 to 1.98 Å and 4 Ba at 2.71 to 2.76 Å.", "These further numbers aren't settled. By HSE06's own states, at 0, −1 and −2, (0/−1) lies 0.71 eV inside the valence band.", "Each charge's spin was chosen in PBEsol, at a k-point that splits degenerate levels, so a higher one may be the true one. Only its likeliest places were calculated, so a lower one may have been missed. Only the nearest neighbours are listed, so longer bonds may be left out. The host's Ni may turn high-spin beside a defect, which wasn't sought, so lower states may have been missed.", "The remaining notes are on the crystal's structure and ground state.", "At its size, the gap in r²SCAN is typically 20 to 40% too narrow, by our tests, and can be under half the real one."]}, "run_times": {"this_property": ["Our DFT code, r²SCAN single point (8 atoms, 72 k-points): 6 s on 4 vCPUs (AMD EPYC).", "Our DFT code, HSE06 single point with band energies (8 atoms, 126 k-points, bands at 5 k-points): 72 s on 16 vCPUs (AMD EPYC).", "Our DFT code, r²SCAN single point with band energies (8 atoms, 180 k-points, bands at 4 k-points): 7 s on 4 vCPUs (AMD EPYC).", "Our DFT code, r²SCAN DFPT Γ-point phonons, permittivity and Born charges with their ground state (8 atoms, 216 k-points, further k-points of its own for the field's response): 41 s on 16 vCPUs (AMD EPYC).", "Our DFT code, r²SCAN DFPT Γ-point phonons with their ground state (8 atoms, 756 k-points): 35 s on 16 vCPUs (AMD EPYC).", "pydefect, finite-size charge corrections, 10 runs: 2 to 3 s each on 4 vCPUs, summing to 25 s.", "Its runs, timed or not, include those on the perfect crystal, and the semilocal search for the defect's structures."]}}